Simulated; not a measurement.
{"formula": "Y5Ge4", "space_group": "Cmce", "property": "electric field gradients and quadrupole couplings", "method": {"name": "r²SCAN", "program": "dft", "known_error": "In our tests on 74 crystals, 83 quadrupole couplings of various elements lay typically 10% from the measured ones, and within 25% four times in five, though small ones can be far off."}, "notes": ["The gradients are for atoms at rest. Vzz is the tensor's principal value of largest size. A coupling is the size of eQVzz/h, for the isotope's tabulated quadrupole moment Q (Stone, IAEA, INDC(NDS)-0833, 2021). A site's number counts its element's sites in the structure's order."], "caution": "Some of these results are doubtful; see the notes after them.", "values": {"sites": {"Y1": {"Vzz_1e21_V_per_m2": -0.81, "asymmetry": 0.36}, "Y2": {"Vzz_1e21_V_per_m2": 5.22, "asymmetry": 0.23}, "Ge1": {"Vzz_1e21_V_per_m2": 5.24, "asymmetry": 0.34, "Vzz_axis": "at 86° to its shortest bond (to Y)", "isotope": "73Ge", "quadrupole_coupling_size_MHz": 24.8, "highest_NQR_line_MHz": 4.1}, "Ge2": {"Vzz_1e21_V_per_m2": 10.9, "asymmetry": 0.06, "Vzz_axis": "towards a neighbouring Ge", "isotope": "73Ge", "quadrupole_coupling_size_MHz": 51.6, "highest_NQR_line_MHz": 8.6}}}, "structure": {"cell": {"a": 14.751, "b": 7.705, "c": 7.717}, "sites": [["Y", "4a", 0, 0, 0], ["Y", "16g", 0.1391, 0.1711, 0.3336], ["Ge", "8d", 0.2029, 0, 0], ["Ge", "8f", 0, 0.1271, 0.6281]], "relaxed_in": "r²SCAN", "starting_structure": "a guess, made by putting other elements into another crystal's structure, and relaxing or resizing it with learned potentials"}, "ground_state": {"method": "r²SCAN", "program": "dft", "energy_above_hull_meV_per_atom": 10, "magnetic_order": "none"}, "notes_on_the_results": {"notes": ["By Löwdin's projections, Ge1's p orbital along the axis of Vzz holds 1.07 electrons, and the two across it 1.16 each on average; Ge2's p orbital along the axis of Vzz holds 0.92 electrons, and the two across it 1.17 each on average. These counts move charge from anions to cations, so they compare only between sites with like neighbours, and to about 0.03 electron. In our tests such counts followed large changes of a gradient, but not always those of about 10%.", "At Y1 and Y2, a coarser mesh of k-points may change the gradient by up to a quarter, or by 0.04 × 10²¹ V/m² where it is small.", "The remaining notes are on the crystal's structure and ground state.", "The crystal's relaxation began in space group P2_1/c with 36 atoms in the primitive cell, and ended within 0.03 Å of the higher symmetry of space group Cmce."]}, "run_times": {"this_property": ["r²SCAN single point with electric field gradients, 2 runs (18 atoms): 14 s (560 k-points) and 19 s (200 k-points) on 16 vCPUs.", "r²SCAN single point (18 atoms, 200 k-points): 33 s on 16 vCPUs (Intel Xeon).", "Together these used 18 vCPU-minutes."]}}